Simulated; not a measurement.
{"material": "amorphous Sm₀.₇Sr₀.₃O₁.₃₅ on 4H-SiC", "family": "amorphous insulators on GaN and silicon carbide", "design": {"channel": "4H-SiC", "host": "Sm", "guest": "Sr", "share": 0.3, "nitrogen": 0}, "what": "one periodic stack of partly crystallised Sm₀.₇Sr₀.₃O₁.₃₅ and 4H-SiC(0001), with two interfaces", "formula": "Sm26Sr11C120H24O62Si120", "method": "Quenched from the melt with the learned potential PET-MAD, and partly relaxed in r²SCAN (our DFT code) with the channel's inner planes held. The barriers use this stack's line-up, HSE06 edges for the channel, and dielectric-dependent PBE0 edges for the vibrating glass. The channel is two mirrored halves, whose backs are capped with hydrogen and face each other across a gap.", "check_against_measurements": {"summary": "Barriers for holes were compared with 18 photoemission values from three groups, mostly of simple oxides on GaN. A change of insulator within one group's values was 0.63 eV off, against 1.03 eV for predicting no change, but among the metal oxides alone it was hardly better than predicting no change. Barriers for electrons failed the same check (1.6 eV off, no better than no change), and oxynitrides, the interface's own dipole and the other properties are unchecked.", "properties": {"barrier for holes": {"bar": "missed, with an error in a change of 0.63 eV, where 0.5 was allowed and predicting no change gives 1.03", "least_change_taken_as_resolved": "0.65 eV"}}, "failed": {"barrier for electrons": "an error in a change of 1.63 eV, against a bar of 0.50 and 1.60 for predicting no change"}}, "known_limit": "Against 12 measured cases on GaN and SiC, ten of this method's conduction edges were within about 0.8 eV, as often high as low. MgO's was about 3 eV too low, and that of an oxide of Al and Ti 1.5 eV too high. So a change in the barrier for electrons between insulators was no better than predicting none. Where our DFT code holds a lanthanide's 4f shell in the core, it uses pslibrary's PAW files with an added f projector. That projector was set by agreement with VASP, so a repeat in VASP isn't wholly independent.", "caveats": ["The learned potential treated Sm as Y. DFT has Sm with its 4f shell in the core, so the edges leave out any 4f levels.", "By our own rule, a cell is partly crystallised if its cations' strongest Bragg peak is over half a perfect crystal's. Glassy ones have 0.15 to 0.4 of it, and some lie between.", "The hybrid's gaps of these glasses can miss those of real films by about 2 eV either way. Silica's is 9.9 eV against a measured 8.9 (Afanas'ev and Stesmans, 2000), and MgO's barriers on GaN are 2.3 eV for holes and 0.1 for electrons, against a measured 1.2 and 2.8 (Supardan and colleagues, 2019)."], "quench_ps": 13.8, "partly_crystallised": true, "strongest_bragg_peak_of_the_cations": 0.604, "barriers_ev": {"electrons": 0.008, "holes": 1.842}, "r2scan_gap_at_one_k_point_ev": 1.723, "largest_force_left_ev_angstrom": 0.119, "structure_from_learned_potential": {"lattice_angstrom": [[9.228, 5.328, 0.0], [-9.228, 5.328, 0.0], [0.0, 0.0, 45.441]], "sites_fractional": [["Si", 0.0018, 0.5045, 0.5949], ["Si", 0.1671, 0.8402, 0.6044], ["Si", 0.9984, 0.0055, 0.6025], ["Si", 0.1751, 0.3448, 0.6035], ["Si", 0.3369, 0.6757, 0.6039], ["Si", 0.3327, 0.1707, 0.6043], ["Si", 0.5028, 0.5087, 0.6034], ["Si", 0.6643, 0.8397, 0.6035], ["Si", 0.5048, 0.009, 0.6046], ["Si", 0.6708, 0.3372, 0.6049], ["Si", 0.8305, 0.678, 0.6029], ["Si", 0.8378, 0.1721, 0.6049], ["C", 0.1685, 0.6734, 0.5897], ["C", 0.3347, 0.0042, 0.5902], ["C", 0.168, 0.1733, 0.5896], ["C", 0.3372, 0.5095, 0.5889], ["C", 0.4994, 0.8407, 0.5893], ["C", 0.503, 0.3379, 0.5907], ["C", 0.6658, 0.6733, 0.5884], ["C", 0.8328, 0.0058, 0.5892], ["C", 0.6718, 0.173, 0.59], ["C", 0.8342, 0.5071, 0.59], ["C", 0.0019, 0.8389, 0.5892], ["C", 0.0029, 0.3372, 0.5892], ["Si", 0.1679, 0.6687, 0.5471], ["Si", 0.3335, 0.0008, 0.5484], ["Si", 0.1673, 0.1678, 0.548], ["Si", 0.3347, 0.5019, 0.5478], ["Si", 0.5001, 0.8346, 0.548], ["Si", 0.5002, 0.3335, 0.5485], ["Si", 0.6663, 0.6681, 0.5476], ["Si", 0.8327, 0.0008, 0.5479], ["Si", 0.667, 0.167, 0.5483], ["Si", 0.8323, 0.5009, 0.5472], ["Si", 0.0005, 0.8347, 0.5478], ["Si", 0.0002, 0.3326, 0.5471], ["C", 0.1667, 0.5, 0.5339], ["C", 0.3333, 0.8333, 0.5339], ["C", 0.1667, 1.0, 0.5339], ["C", 0.3333, 0.3333, 0.5339], ["C", 0.5, 0.6667, 0.5339], ["C", 0.5, 0.1667, 0.5339], ["C", 0.6667, 0.5, 0.5339], ["C", 0.8333, 0.8333, 0.5339], ["C", 0.6667, 1.0, 0.5339], ["C", 0.8333, 0.3333, 0.5339], ["C", 0.0, 0.6667, 0.5339], ["C", 0.0, 0.1667, 0.5339], ["Si", 0.1667, 0.5, 0.4923], ["Si", 0.3333, 0.8333, 0.4923], ["Si", 0.1667, 1.0, 0.4923], ["Si", 0.3333, 0.3333, 0.4923], ["Si", 0.5, 0.6667, 0.4923], ["Si", 0.5, 0.1667, 0.4923], ["Si", 0.6667, 0.5, 0.4923], ["Si", 0.8333, 0.8333, 0.4923], ["Si", 0.6667, 1.0, 0.4923], ["Si", 0.8333, 0.3333, 0.4923], ["Si", 0.0, 0.6667, 0.4923], ["Si", 0.0, 0.1667, 0.4923], ["C", 0.1667, 0.6667, 0.4784], ["C", 0.3333, 0.0, 0.4784], ["C", 0.1667, 0.1667, 0.4784], ["C", 0.3333, 0.5, 0.4784], ["C", 0.5, 0.8333, 0.4784], ["C", 0.5, 0.3333, 0.4784], ["C", 0.6667, 0.6667, 0.4784], ["C", 0.8333, 0.0, 0.4784], ["C", 0.6667, 0.1667, 0.4784], ["C", 0.8333, 0.5, 0.4784], ["C", 0.0, 0.8333, 0.4784], ["C", 0.0, 0.3333, 0.4784], ["Si", 0.1667, 0.6667, 0.4368], ["Si", 0.3333, 0.0, 0.4368], ["Si", 0.1667, 0.1667, 0.4368], ["Si", 0.3333, 0.5, 0.4368], ["Si", 0.5, 0.8333, 0.4368], ["Si", 0.5, 0.3333, 0.4368], ["Si", 0.6667, 0.6667, 0.4368], ["Si", 0.8333, 0.0, 0.4368], ["Si", 0.6667, 0.1667, 0.4368], ["Si", 0.8333, 0.5, 0.4368], ["Si", 0.0, 0.8333, 0.4368], ["Si", 0.0, 0.3333, 0.4368], ["C", 1.0, 0.5, 0.4231], ["C", 0.1667, 0.8333, 0.4231], ["C", 0.0, 0.0, 0.4231], ["C", 0.1667, 0.3333, 0.4231], ["C", 0.3333, 0.6667, 0.4231], ["C", 0.3333, 0.1667, 0.4231], ["C", 0.5, 0.5, 0.4231], ["C", 0.6667, 0.8333, 0.4231], ["C", 0.5, 1.0, 0.4231], ["C", 0.6667, 0.3333, 0.4231], ["C", 0.8333, 0.6667, 0.4231], ["C", 0.8333, 0.1667, 0.4231], ["Si", 1.0, 0.5, 0.3814], ["Si", 0.1667, 0.8333, 0.3814], ["Si", 0.0, 0.0, 0.3814], ["Si", 0.1667, 0.3333, 0.3814], ["Si", 0.3333, 0.6667, 0.3814], ["Si", 0.3333, 0.1667, 0.3814], ["Si", 0.5, 0.5, 0.3814], ["Si", 0.6667, 0.8333, 0.3814], ["Si", 0.5, 1.0, 0.3814], ["Si", 0.6667, 0.3333, 0.3814], ["Si", 0.8333, 0.6667, 0.3814], ["Si", 0.8333, 0.1667, 0.3814], ["C", 0.1667, 0.6667, 0.3676], ["C", 0.3333, 0.0, 0.3676], ["C", 0.1667, 0.1667, 0.3676], ["C", 0.3333, 0.5, 0.3676], ["C", 0.5, 0.8333, 0.3676], ["C", 0.5, 0.3333, 0.3676], ["C", 0.6667, 0.6667, 0.3676], ["C", 0.8333, 0.0, 0.3676], ["C", 0.6667, 0.1667, 0.3676], ["C", 0.8333, 0.5, 0.3676], ["C", 0.0, 0.8333, 0.3676], ["C", 0.0, 0.3333, 0.3676], ["H", 0.1667, 0.6667, 0.344], ["H", 0.3333, 0.0, 0.344], ["H", 0.1667, 0.1667, 0.344], ["H", 0.3333, 0.5, 0.344], ["H", 0.5, 0.8333, 0.344], ["H", 0.5, 0.3333, 0.344], ["H", 0.6667, 0.6667, 0.344], ["H", 0.8333, 0.0, 0.344], ["H", 0.6667, 0.1667, 0.344], ["H", 0.8333, 0.5, 0.344], ["H", 0.0, 0.8333, 0.344], ["H", 0.0, 0.3333, 0.344], ["Si", 0.0032, 0.4978, 0.9985], ["Si", 0.1686, 0.8347, 0.0052], ["Si", 0.0034, 0.0018, 0.9984], ["Si", 0.1693, 0.3312, 0.9996], ["Si", 0.3353, 0.6731, 0.9995], ["Si", 0.3369, 0.1682, 0.9994], ["Si", 0.4992, 0.4992, 0.9994], ["Si", 0.6588, 0.8258, 0.9988], ["Si", 0.5063, 0.0048, 0.0003], ["Si", 0.669, 0.3356, 0.0004], ["Si", 0.8365, 0.6669, 0.9979], ["Si", 0.8365, 0.1676, 0.9974], ["C", 0.1668, 0.6666, 0.014], ["C", 0.3366, 0.0014, 0.0141], ["C", 0.1688, 0.1656, 0.0139], ["C", 0.3336, 0.5031, 0.0131], ["C", 0.5001, 0.8358, 0.0144], ["C", 0.501, 0.3339, 0.014], ["C", 0.6687, 0.6648, 0.0132], ["C", 0.8325, 0.9978, 0.0116], ["C", 0.672, 0.1695, 0.0137], ["C", 0.8377, 0.502, 0.0131], ["C", 0.0008, 0.8345, 0.0134], ["C", 0.0017, 0.3316, 0.0132], ["Si", 0.1665, 0.666, 0.0559], ["Si", 0.3341, 0.0006, 0.056], ["Si", 0.1669, 0.1667, 0.0551], ["Si", 0.3335, 0.5007, 0.0549], ["Si", 0.5004, 0.8337, 0.0554], ["Si", 0.5, 0.3338, 0.0553], ["Si", 0.6671, 0.6661, 0.0548], ["Si", 0.8331, 1.0, 0.0542], ["Si", 0.6684, 0.1672, 0.0551], ["Si", 0.8339, 0.5003, 0.0548], ["Si", 0.9994, 0.8335, 0.0556], ["Si", 0.9996, 0.3325, 0.0548], ["C", 0.1667, 0.5, 0.0691], ["C", 0.3333, 0.8333, 0.0691], ["C", 0.1667, 1.0, 0.0691], ["C", 0.3333, 0.3333, 0.0691], ["C", 0.5, 0.6667, 0.0691], ["C", 0.5, 0.1667, 0.0691], ["C", 0.6667, 0.5, 0.0691], ["C", 0.8333, 0.8333, 0.0691], ["C", 0.6667, 1.0, 0.0691], ["C", 0.8333, 0.3333, 0.0691], ["C", 0.0, 0.6667, 0.0691], ["C", 0.0, 0.1667, 0.0691], ["Si", 0.1667, 0.5, 0.1108], ["Si", 0.3333, 0.8333, 0.1108], ["Si", 0.1667, 1.0, 0.1108], ["Si", 0.3333, 0.3333, 0.1108], ["Si", 0.5, 0.6667, 0.1108], ["Si", 0.5, 0.1667, 0.1108], ["Si", 0.6667, 0.5, 0.1108], ["Si", 0.8333, 0.8333, 0.1108], ["Si", 0.6667, 1.0, 0.1108], ["Si", 0.8333, 0.3333, 0.1108], ["Si", 0.0, 0.6667, 0.1108], ["Si", 0.0, 0.1667, 0.1108], ["C", 0.1667, 0.6667, 0.1247], ["C", 0.3333, 0.0, 0.1247], ["C", 0.1667, 0.1667, 0.1247], ["C", 0.3333, 0.5, 0.1247], ["C", 0.5, 0.8333, 0.1247], ["C", 0.5, 0.3333, 0.1247], ["C", 0.6667, 0.6667, 0.1247], ["C", 0.8333, 0.0, 0.1247], ["C", 0.6667, 0.1667, 0.1247], ["C", 0.8333, 0.5, 0.1247], ["C", 0.0, 0.8333, 0.1247], ["C", 0.0, 0.3333, 0.1247], ["Si", 0.1667, 0.6667, 0.1662], ["Si", 0.3333, 0.0, 0.1662], ["Si", 0.1667, 0.1667, 0.1662], ["Si", 0.3333, 0.5, 0.1662], ["Si", 0.5, 0.8333, 0.1662], ["Si", 0.5, 0.3333, 0.1662], ["Si", 0.6667, 0.6667, 0.1662], ["Si", 0.8333, 0.0, 0.1662], ["Si", 0.6667, 0.1667, 0.1662], ["Si", 0.8333, 0.5, 0.1662], ["Si", 0.0, 0.8333, 0.1662], ["Si", 0.0, 0.3333, 0.1662], ["C", 1.0, 0.5, 0.18], ["C", 0.1667, 0.8333, 0.18], ["C", 0.0, 0.0, 0.18], ["C", 0.1667, 0.3333, 0.18], ["C", 0.3333, 0.6667, 0.18], ["C", 0.3333, 0.1667, 0.18], ["C", 0.5, 0.5, 0.18], ["C", 0.6667, 0.8333, 0.18], ["C", 0.5, 1.0, 0.18], ["C", 0.6667, 0.3333, 0.18], ["C", 0.8333, 0.6667, 0.18], ["C", 0.8333, 0.1667, 0.18], ["Si", 1.0, 0.5, 0.2216], ["Si", 0.1667, 0.8333, 0.2216], ["Si", 0.0, 0.0, 0.2216], ["Si", 0.1667, 0.3333, 0.2216], ["Si", 0.3333, 0.6667, 0.2216], ["Si", 0.3333, 0.1667, 0.2216], ["Si", 0.5, 0.5, 0.2216], ["Si", 0.6667, 0.8333, 0.2216], ["Si", 0.5, 1.0, 0.2216], ["Si", 0.6667, 0.3333, 0.2216], ["Si", 0.8333, 0.6667, 0.2216], ["Si", 0.8333, 0.1667, 0.2216], ["C", 0.1667, 0.6667, 0.2355], ["C", 0.3333, 0.0, 0.2355], ["C", 0.1667, 0.1667, 0.2355], ["C", 0.3333, 0.5, 0.2355], ["C", 0.5, 0.8333, 0.2355], ["C", 0.5, 0.3333, 0.2355], ["C", 0.6667, 0.6667, 0.2355], ["C", 0.8333, 0.0, 0.2355], ["C", 0.6667, 0.1667, 0.2355], ["C", 0.8333, 0.5, 0.2355], ["C", 0.0, 0.8333, 0.2355], ["C", 0.0, 0.3333, 0.2355], ["H", 0.1667, 0.6667, 0.2591], ["H", 0.3333, 0.0, 0.2591], ["H", 0.1667, 0.1667, 0.2591], ["H", 0.3333, 0.5, 0.2591], ["H", 0.5, 0.8333, 0.2591], ["H", 0.5, 0.3333, 0.2591], ["H", 0.6667, 0.6667, 0.2591], ["H", 0.8333, 0.0, 0.2591], ["H", 0.6667, 0.1667, 0.2591], ["H", 0.8333, 0.5, 0.2591], ["H", 0.0, 0.8333, 0.2591], ["H", 0.0, 0.3333, 0.2591], ["O", 0.5011, 0.5157, 0.6389], ["Sm", 0.0505, 0.2758, 0.6767], ["O", 0.9539, 0.7791, 0.6934], ["O", 0.3393, 0.1601, 0.9641], ["O", 0.4908, 0.5376, 0.8471], ["O", 0.488, 0.0381, 0.7769], ["O", 0.8438, 0.3547, 0.7823], ["Sm", 0.361, 0.8759, 0.9318], ["O", 0.6114, 0.3094, 0.8944], ["Sr", 0.1025, 0.8684, 0.7382], ["O", 0.0078, 0.0606, 0.696], ["O", 0.8585, 0.1893, 0.6407], ["O", 0.4319, 0.2382, 0.8155], ["O", 0.84, 0.1727, 0.9607], ["Sm", 0.0526, 0.3496, 0.9292], ["Sm", 0.1458, 0.0048, 0.6699], ["O", 0.8206, 0.6837, 0.6381], ["Sm", 0.5822, 0.9497, 0.8636], ["O", 0.0351, 0.4611, 0.6899], ["O", 0.1851, 0.1335, 0.7521], ["Sm", 0.1978, 0.1161, 0.8018], ["O", 0.9598, 0.1027, 0.7997], ["O", 0.6688, 0.3387, 0.9648], ["Sm", 0.2923, 0.3699, 0.7451], ["Sr", 0.0159, 0.6578, 0.9269], ["O", 0.6986, 0.3548, 0.7052], ["Sm", 0.186, 0.1349, 0.9323], ["Sr", 0.7969, 0.9269, 0.9304], ["O", 0.6284, 0.6877, 0.9029], ["O", 0.8855, 0.3836, 0.9109], ["O", 0.1707, 0.3171, 0.9639], ["Sm", 0.8138, 0.3921, 0.8669], ["O", 0.9047, 0.6463, 0.8744], ["O", 0.1319, 0.5985, 0.8073], ["Sr", 0.5033, 0.3473, 0.6709], ["O", 0.2729, 0.3743, 0.7959], ["O", 0.7039, 0.16, 0.845], ["Sm", 0.0518, 0.3623, 0.7988], ["O", 0.5156, 0.4215, 0.7551], ["O", 0.1501, 0.0918, 0.8505], ["O", 0.608, 0.7007, 0.6984], ["O", 0.0215, 0.4987, 0.9633], ["O", 0.3308, 0.6898, 0.6395], ["Sm", 0.3907, 0.5793, 0.6731], ["O", 0.4894, 0.4949, 0.9638], ["O", 0.2906, 0.9958, 0.7012], ["O", 0.7556, 0.903, 0.8492], ["O", 0.9394, 0.617, 0.7511], ["Sr", 0.7285, 0.6146, 0.7318], ["Sr", 0.6626, 0.5033, 0.9309], ["Sm", 0.9268, 0.6061, 0.7978], ["Sm", 0.4232, 0.6003, 0.9307], ["O", 0.6568, 0.8418, 0.6387], ["O", 0.295, 0.3701, 0.6963], ["Sm", 0.5548, 0.836, 0.7305], ["Sr", 0.2689, 0.5591, 0.8583], ["Sr", 0.9503, 0.5921, 0.6638], ["Sm", 0.6783, 0.201, 0.9322], ["O", 0.2851, 0.3847, 0.9071], ["Sm", 0.8052, 0.8379, 0.6703], ["Sr", 0.48, 0.1639, 0.7351], ["Sr", 0.401, 0.2942, 0.869], ["O", 0.1849, 0.366, 0.6385], ["O", 0.7227, 0.4477, 0.8267], ["O", 0.6253, 0.8002, 0.9642], ["O", 0.851, 0.6739, 0.9622], ["O", 0.5543, 0.006, 0.7032], ["O", 0.8515, 0.1871, 0.71], ["Sm", 0.5185, 0.4688, 0.8034], ["O", 0.3308, 0.6911, 0.9638], ["O", 0.5118, 0.0202, 0.9648], ["O", 0.9879, 0.9994, 0.6379], ["O", 0.5732, 0.9843, 0.9089], ["O", 0.0107, 0.0002, 0.9626], ["O", 0.78, 0.8852, 0.7486], ["Sm", 0.9681, 0.1271, 0.8568], ["O", 0.0731, 0.3439, 0.7499], ["O", 0.6906, 0.345, 0.6405], ["O", 0.0216, 0.3499, 0.8491], ["Sm", 0.6318, 0.2226, 0.8059], ["O", 0.5172, 0.0242, 0.6404], ["Sr", 0.1511, 0.8643, 0.8609], ["Sm", 0.9132, 0.4049, 0.7314], ["Sm", 0.3658, 0.873, 0.6742], ["O", 0.3553, 0.7125, 0.7055], ["O", 0.5094, 0.7786, 0.7797], ["Sm", 0.7418, 0.8793, 0.7963], ["O", 0.3727, 0.8441, 0.8435], ["O", 0.755, 0.6906, 0.804], ["O", 0.1421, 0.8749, 0.7971], ["O", 0.2693, 0.6681, 0.9062], ["O", 0.9909, 0.1386, 0.905], ["O", 0.2103, 0.9421, 0.9127], ["Sm", 0.9566, 0.1026, 0.7401], ["Sm", 0.7028, 0.1816, 0.6748], ["O", 0.1656, 0.8349, 0.6407], ["Sm", 0.3314, 0.8209, 0.7971], ["Sm", 0.7166, 0.6768, 0.8595], ["O", 0.3231, 0.1628, 0.6401]]}, "structure_after_r2scan": {"lattice_angstrom": [[9.228, 5.328, 0.0], [-9.228, 5.328, 0.0], [0.0, 0.0, 45.441]], "sites_fractional": [["Si", 0.0004, 0.5005, 0.5932], ["Si", 0.1633, 0.8371, 0.6042], ["Si", 0.9975, 0.0028, 0.6032], ["Si", 0.17, 0.3368, 0.6024], ["Si", 0.3323, 0.6664, 0.6029], ["Si", 0.3368, 0.1713, 0.6038], ["Si", 0.4997, 0.505, 0.6035], ["Si", 0.6643, 0.8368, 0.6043], ["Si", 0.4967, 0.9996, 0.6037], ["Si", 0.6679, 0.3324, 0.6042], ["Si", 0.8296, 0.6725, 0.6022], ["Si", 0.8312, 0.1659, 0.6026], ["C", 0.1663, 0.6705, 0.5892], ["C", 0.3312, 0.001, 0.5898], ["C", 0.1677, 0.1686, 0.5895], ["C", 0.3331, 0.5024, 0.5885], ["C", 0.4971, 0.834, 0.5895], ["C", 0.5035, 0.3376, 0.59], ["C", 0.6644, 0.6702, 0.5888], ["C", 0.832, 0.0016, 0.5889], ["C", 0.665, 0.1664, 0.5895], ["C", 0.8327, 0.5022, 0.5894], ["C", 0.9991, 0.8361, 0.5892], ["C", 0.9996, 0.3329, 0.5884], ["Si", 0.1676, 0.6685, 0.5468], ["Si", 0.3326, 0.0003, 0.5482], ["Si", 0.1673, 0.1668, 0.5481], ["Si", 0.3343, 0.5005, 0.5476], ["Si", 0.5, 0.8333, 0.5481], ["Si", 0.5004, 0.3336, 0.5483], ["Si", 0.666, 0.6679, 0.5479], ["Si", 0.8324, 0.9995, 0.5479], ["Si", 0.6653, 0.1656, 0.548], ["Si", 0.8321, 0.5001, 0.5468], ["Si", 0.0001, 0.8348, 0.5479], ["Si", 0.9999, 0.332, 0.5465], ["C", 0.1667, 0.5, 0.5339], ["C", 0.3333, 0.8333, 0.5339], ["C", 0.1667, 1.0, 0.5339], ["C", 0.3333, 0.3333, 0.5339], ["C", 0.5, 0.6667, 0.5339], ["C", 0.5, 0.1667, 0.5339], ["C", 0.6667, 0.5, 0.5339], ["C", 0.8333, 0.8333, 0.5339], ["C", 0.6667, 1.0, 0.5339], ["C", 0.8333, 0.3333, 0.5339], ["C", 0.0, 0.6667, 0.5339], ["C", 0.0, 0.1667, 0.5339], ["Si", 0.1667, 0.5, 0.4923], ["Si", 0.3333, 0.8333, 0.4923], ["Si", 0.1667, 1.0, 0.4923], ["Si", 0.3333, 0.3333, 0.4923], ["Si", 0.5, 0.6667, 0.4923], ["Si", 0.5, 0.1667, 0.4923], ["Si", 0.6667, 0.5, 0.4923], ["Si", 0.8333, 0.8333, 0.4923], ["Si", 0.6667, 1.0, 0.4923], ["Si", 0.8333, 0.3333, 0.4923], ["Si", 0.0, 0.6667, 0.4923], ["Si", 0.0, 0.1667, 0.4923], ["C", 0.1667, 0.6667, 0.4784], ["C", 0.3333, 0.0, 0.4784], ["C", 0.1667, 0.1667, 0.4784], ["C", 0.3333, 0.5, 0.4784], ["C", 0.5, 0.8333, 0.4784], ["C", 0.5, 0.3333, 0.4784], ["C", 0.6667, 0.6667, 0.4784], ["C", 0.8333, 0.0, 0.4784], ["C", 0.6667, 0.1667, 0.4784], ["C", 0.8333, 0.5, 0.4784], ["C", 0.0, 0.8333, 0.4784], ["C", 0.0, 0.3333, 0.4784], ["Si", 0.1667, 0.6667, 0.4368], ["Si", 0.3333, 0.0, 0.4368], ["Si", 0.1667, 0.1667, 0.4368], ["Si", 0.3333, 0.5, 0.4368], ["Si", 0.5, 0.8333, 0.4368], ["Si", 0.5, 0.3333, 0.4368], ["Si", 0.6667, 0.6667, 0.4368], ["Si", 0.8333, 0.0, 0.4368], ["Si", 0.6667, 0.1667, 0.4368], ["Si", 0.8333, 0.5, 0.4368], ["Si", 0.0, 0.8333, 0.4368], ["Si", 0.0, 0.3333, 0.4368], ["C", 1.0, 0.5, 0.4231], ["C", 0.1667, 0.8333, 0.4231], ["C", 0.0, 0.0, 0.4231], ["C", 0.1667, 0.3333, 0.4231], ["C", 0.3333, 0.6667, 0.4231], ["C", 0.3333, 0.1667, 0.4231], ["C", 0.5, 0.5, 0.4231], ["C", 0.6667, 0.8333, 0.4231], ["C", 0.5, 1.0, 0.4231], ["C", 0.6667, 0.3333, 0.4231], ["C", 0.8333, 0.6667, 0.4231], ["C", 0.8333, 0.1667, 0.4231], ["Si", 1.0, 0.5, 0.3814], ["Si", 0.1667, 0.8333, 0.3814], ["Si", 0.0, 0.0, 0.3814], ["Si", 0.1667, 0.3333, 0.3814], ["Si", 0.3333, 0.6667, 0.3814], ["Si", 0.3333, 0.1667, 0.3814], ["Si", 0.5, 0.5, 0.3814], ["Si", 0.6667, 0.8333, 0.3814], ["Si", 0.5, 1.0, 0.3814], ["Si", 0.6667, 0.3333, 0.3814], ["Si", 0.8333, 0.6667, 0.3814], ["Si", 0.8333, 0.1667, 0.3814], ["C", 0.1667, 0.6667, 0.3676], ["C", 0.3333, 0.0, 0.3676], ["C", 0.1667, 0.1667, 0.3676], ["C", 0.3333, 0.5, 0.3676], ["C", 0.5, 0.8333, 0.3676], ["C", 0.5, 0.3333, 0.3676], ["C", 0.6667, 0.6667, 0.3676], ["C", 0.8333, 0.0, 0.3676], ["C", 0.6667, 0.1667, 0.3676], ["C", 0.8333, 0.5, 0.3676], ["C", 0.0, 0.8333, 0.3676], ["C", 0.0, 0.3333, 0.3676], ["H", 0.1667, 0.6667, 0.344], ["H", 0.3333, 0.0, 0.344], ["H", 0.1667, 0.1667, 0.344], ["H", 0.3333, 0.5, 0.344], ["H", 0.5, 0.8333, 0.344], ["H", 0.5, 0.3333, 0.344], ["H", 0.6667, 0.6667, 0.344], ["H", 0.8333, 0.0, 0.344], ["H", 0.6667, 0.1667, 0.344], ["H", 0.8333, 0.5, 0.344], ["H", 0.0, 0.8333, 0.344], ["H", 0.0, 0.3333, 0.344], ["Si", 0.0002, 0.4935, 0.9986], ["Si", 0.1664, 0.8321, 0.0088], ["Si", 0.0009, 0.0011, 0.9997], ["Si", 0.1713, 0.3335, 0.9999], ["Si", 0.3361, 0.6663, 0.0006], ["Si", 0.3337, 0.1654, 0.9991], ["Si", 0.5015, 0.4986, 0.0005], ["Si", 0.6617, 0.8305, 0.9996], ["Si", 0.5008, 0.9974, 0.0017], ["Si", 0.6661, 0.3295, 0.0008], ["Si", 0.8328, 0.6616, 0.9975], ["Si", 0.8339, 0.1632, 0.9997], ["C", 0.1659, 0.6638, 0.0137], ["C", 0.3337, 0.9997, 0.0147], ["C", 0.168, 0.1654, 0.0137], ["C", 0.3351, 0.5002, 0.0143], ["C", 0.4983, 0.8316, 0.0152], ["C", 0.4994, 0.3305, 0.014], ["C", 0.6694, 0.6658, 0.0133], ["C", 0.8329, 0.997, 0.0136], ["C", 0.6679, 0.1641, 0.0144], ["C", 0.8352, 0.4983, 0.0129], ["C", 0.998, 0.8309, 0.0132], ["C", 0.0016, 0.3302, 0.0136], ["Si", 0.1664, 0.6655, 0.0562], ["Si", 0.3338, 0.0007, 0.0565], ["Si", 0.1669, 0.1671, 0.0551], ["Si", 0.3341, 0.5001, 0.0554], ["Si", 0.5002, 0.8328, 0.0558], ["Si", 0.4995, 0.333, 0.0552], ["Si", 0.6673, 0.6662, 0.0547], ["Si", 0.8333, 1.0, 0.0549], ["Si", 0.6675, 0.1661, 0.0555], ["Si", 0.8332, 0.4995, 0.0547], ["Si", 0.9983, 0.8326, 0.0559], ["Si", 0.9997, 0.3322, 0.0549], ["C", 0.1667, 0.5, 0.0691], ["C", 0.3333, 0.8333, 0.0691], ["C", 0.1667, 1.0, 0.0691], ["C", 0.3333, 0.3333, 0.0691], ["C", 0.5, 0.6667, 0.0691], ["C", 0.5, 0.1667, 0.0691], ["C", 0.6667, 0.5, 0.0691], ["C", 0.8333, 0.8333, 0.0691], ["C", 0.6667, 1.0, 0.0691], ["C", 0.8333, 0.3333, 0.0691], ["C", 0.0, 0.6667, 0.0691], ["C", 0.0, 0.1667, 0.0691], ["Si", 0.1667, 0.5, 0.1108], ["Si", 0.3333, 0.8333, 0.1108], ["Si", 0.1667, 1.0, 0.1108], ["Si", 0.3333, 0.3333, 0.1108], ["Si", 0.5, 0.6667, 0.1108], ["Si", 0.5, 0.1667, 0.1108], ["Si", 0.6667, 0.5, 0.1108], ["Si", 0.8333, 0.8333, 0.1108], ["Si", 0.6667, 1.0, 0.1108], ["Si", 0.8333, 0.3333, 0.1108], ["Si", 0.0, 0.6667, 0.1108], ["Si", 0.0, 0.1667, 0.1108], ["C", 0.1667, 0.6667, 0.1247], ["C", 0.3333, 0.0, 0.1247], ["C", 0.1667, 0.1667, 0.1247], ["C", 0.3333, 0.5, 0.1247], ["C", 0.5, 0.8333, 0.1247], ["C", 0.5, 0.3333, 0.1247], ["C", 0.6667, 0.6667, 0.1247], ["C", 0.8333, 0.0, 0.1247], ["C", 0.6667, 0.1667, 0.1247], ["C", 0.8333, 0.5, 0.1247], ["C", 0.0, 0.8333, 0.1247], ["C", 0.0, 0.3333, 0.1247], ["Si", 0.1667, 0.6667, 0.1662], ["Si", 0.3333, 0.0, 0.1662], ["Si", 0.1667, 0.1667, 0.1662], ["Si", 0.3333, 0.5, 0.1662], ["Si", 0.5, 0.8333, 0.1662], ["Si", 0.5, 0.3333, 0.1662], ["Si", 0.6667, 0.6667, 0.1662], ["Si", 0.8333, 0.0, 0.1662], ["Si", 0.6667, 0.1667, 0.1662], ["Si", 0.8333, 0.5, 0.1662], ["Si", 0.0, 0.8333, 0.1662], ["Si", 0.0, 0.3333, 0.1662], ["C", 1.0, 0.5, 0.18], ["C", 0.1667, 0.8333, 0.18], ["C", 0.0, 0.0, 0.18], ["C", 0.1667, 0.3333, 0.18], ["C", 0.3333, 0.6667, 0.18], ["C", 0.3333, 0.1667, 0.18], ["C", 0.5, 0.5, 0.18], ["C", 0.6667, 0.8333, 0.18], ["C", 0.5, 1.0, 0.18], ["C", 0.6667, 0.3333, 0.18], ["C", 0.8333, 0.6667, 0.18], ["C", 0.8333, 0.1667, 0.18], ["Si", 1.0, 0.5, 0.2216], ["Si", 0.1667, 0.8333, 0.2216], ["Si", 0.0, 0.0, 0.2216], ["Si", 0.1667, 0.3333, 0.2216], ["Si", 0.3333, 0.6667, 0.2216], ["Si", 0.3333, 0.1667, 0.2216], ["Si", 0.5, 0.5, 0.2216], ["Si", 0.6667, 0.8333, 0.2216], ["Si", 0.5, 1.0, 0.2216], ["Si", 0.6667, 0.3333, 0.2216], ["Si", 0.8333, 0.6667, 0.2216], ["Si", 0.8333, 0.1667, 0.2216], ["C", 0.1667, 0.6667, 0.2355], ["C", 0.3333, 0.0, 0.2355], ["C", 0.1667, 0.1667, 0.2355], ["C", 0.3333, 0.5, 0.2355], ["C", 0.5, 0.8333, 0.2355], ["C", 0.5, 0.3333, 0.2355], ["C", 0.6667, 0.6667, 0.2355], ["C", 0.8333, 0.0, 0.2355], ["C", 0.6667, 0.1667, 0.2355], ["C", 0.8333, 0.5, 0.2355], ["C", 0.0, 0.8333, 0.2355], ["C", 0.0, 0.3333, 0.2355], ["H", 0.1667, 0.6667, 0.2591], ["H", 0.3333, 0.0, 0.2591], ["H", 0.1667, 0.1667, 0.2591], ["H", 0.3333, 0.5, 0.2591], ["H", 0.5, 0.8333, 0.2591], ["H", 0.5, 0.3333, 0.2591], ["H", 0.6667, 0.6667, 0.2591], ["H", 0.8333, 0.0, 0.2591], ["H", 0.6667, 0.1667, 0.2591], ["H", 0.8333, 0.5, 0.2591], ["H", 0.0, 0.8333, 0.2591], ["H", 0.0, 0.3333, 0.2591], ["O", 0.4927, 0.5123, 0.6389], ["Sm", 0.006, 0.201, 0.6728], ["O", 0.8707, 0.657, 0.6969], ["O", 0.33, 0.15, 0.9636], ["O", 0.4455, 0.4629, 0.8472], ["O", 0.4937, 0.9462, 0.7736], ["O", 0.8066, 0.2905, 0.7837], ["Sm", 0.336, 0.8358, 0.9337], ["O", 0.5841, 0.2686, 0.8956], ["Sr", 0.0483, 0.8062, 0.7335], ["O", 0.9672, 0.9752, 0.6976], ["O", 0.8427, 0.1769, 0.6382], ["O", 0.3939, 0.1488, 0.8138], ["O", 0.8332, 0.1627, 0.9636], ["Sm", 0.014, 0.2846, 0.9306], ["Sm", 0.1734, 0.0304, 0.6706], ["O", 0.8234, 0.6673, 0.6375], ["Sm", 0.538, 0.8436, 0.869], ["O", 0.0294, 0.4155, 0.6867], ["O", 0.14, 0.065, 0.7512], ["Sm", 0.1529, 0.0384, 0.8015], ["O", 0.9145, 0.031, 0.7992], ["O", 0.663, 0.3219, 0.9654], ["Sm", 0.2613, 0.3043, 0.743], ["Sr", 0.9913, 0.61, 0.9237], ["O", 0.6691, 0.2977, 0.7062], ["Sm", 0.1689, 0.0899, 0.929], ["Sr", 0.795, 0.8408, 0.932], ["O", 0.5908, 0.6376, 0.9018], ["O", 0.8668, 0.3513, 0.9119], ["O", 0.1857, 0.3366, 0.9641], ["Sm", 0.7899, 0.3246, 0.8662], ["O", 0.8897, 0.5887, 0.8711], ["O", 0.098, 0.5257, 0.8118], ["Sr", 0.5291, 0.3686, 0.6726], ["O", 0.2335, 0.2937, 0.7958], ["O", 0.6754, 0.0695, 0.8479], ["Sm", 0.0148, 0.2904, 0.7992], ["O", 0.48, 0.335, 0.7536], ["O", 0.117, 0.0243, 0.8522], ["O", 0.551, 0.6117, 0.6996], ["O", 0.0179, 0.4916, 0.9635], ["O", 0.3131, 0.6604, 0.6385], ["Sm", 0.3223, 0.5086, 0.6727], ["O", 0.5013, 0.4969, 0.9649], ["O", 0.2587, 0.9426, 0.7037], ["O", 0.7239, 0.8205, 0.8484], ["O", 0.9169, 0.564, 0.7533], ["Sr", 0.6918, 0.5525, 0.7362], ["Sr", 0.6419, 0.4644, 0.9308], ["Sm", 0.8947, 0.5434, 0.8003], ["Sm", 0.3734, 0.5324, 0.9307], ["O", 0.6637, 0.8442, 0.6395], ["O", 0.2509, 0.2726, 0.6923], ["Sm", 0.5091, 0.7664, 0.7316], ["Sr", 0.2303, 0.4851, 0.858], ["Sr", 0.9384, 0.5512, 0.6605], ["Sm", 0.6539, 0.1593, 0.9336], ["O", 0.2465, 0.3172, 0.905], ["Sm", 0.7735, 0.7787, 0.6734], ["Sr", 0.4634, 0.0991, 0.7359], ["Sr", 0.373, 0.2241, 0.8669], ["O", 0.1664, 0.3433, 0.6376], ["O", 0.6716, 0.3725, 0.8292], ["O", 0.64, 0.828, 0.965], ["O", 0.8412, 0.6632, 0.9612], ["O", 0.53, 0.9513, 0.7027], ["O", 0.8274, 0.1365, 0.7074], ["Sm", 0.4807, 0.3935, 0.8021], ["O", 0.3281, 0.6669, 0.9649], ["O", 0.4889, 0.9989, 0.9662], ["O", 0.9932, 0.0031, 0.639], ["O", 0.5327, 0.9494, 0.9084], ["O", 0.0032, 0.9973, 0.964], ["O", 0.74, 0.8109, 0.7482], ["Sm", 0.9209, 0.0508, 0.8576], ["O", 0.0438, 0.2913, 0.7495], ["O", 0.689, 0.338, 0.6399], ["O", 0.9837, 0.2829, 0.8515], ["Sm", 0.5983, 0.133, 0.8074], ["O", 0.4931, 0.9991, 0.6395], ["Sr", 0.1343, 0.8028, 0.8595], ["Sm", 0.8969, 0.3659, 0.7287], ["Sm", 0.3382, 0.8293, 0.6734], ["O", 0.3051, 0.6555, 0.7063], ["O", 0.451, 0.6559, 0.7783], ["Sm", 0.6867, 0.8048, 0.7967], ["O", 0.3505, 0.7812, 0.8406], ["O", 0.7146, 0.6177, 0.8028], ["O", 0.1083, 0.8005, 0.7987], ["O", 0.2613, 0.6365, 0.9026], ["O", 0.9431, 0.0691, 0.9066], ["O", 0.1676, 0.8834, 0.9133], ["Sm", 0.9132, 0.04, 0.7407], ["Sm", 0.6716, 0.1391, 0.6727], ["O", 0.1584, 0.831, 0.6405], ["Sm", 0.2913, 0.7352, 0.7947], ["Sm", 0.6821, 0.5953, 0.8581], ["O", 0.3475, 0.1769, 0.6394]]}, "definitions": "The barrier for holes is the channel's valence edge less the insulator's, and that for electrons is the insulator's conduction edge less the channel's. By our own rule, the glass's valence edge passes over one filled level for every 20 anions, which in oxides usually puts it 0.2 to 0.7 eV under the highest, and with nitrogen can put it further. Its conduction edge passes over up to as many empty levels that are spread over fewer than ten atoms.", "run_times": ["r²SCAN and HSE06 on the channel's crystal in our DFT code (8 atoms): 8 s on 16 vCPUs (Intel Xeon).", "melt, quench and vibrations of the glass with PET-MAD, 6 runs (94 atoms): 1,532 to 1,611 s each on 4 vCPUs (AMD EPYC).", "r²SCAN relaxation of the glass in our DFT code, 6 runs (94 atoms): 260 to 759 s each on 16 vCPUs (Intel Xeon).", "levels of the glass in our DFT code, once with HSE06 and twice with dielectric-dependent PBE0, 6 runs (94 atoms): 400 to 772 s each on 16 vCPUs (Intel Xeon).", "melt and quench of the insulator on the channel with PET-MAD, 10 runs (267 atoms): 1,070 to 1,434 s each on 16 vCPUs (AMD EPYC).", "r²SCAN relaxation of the stack in our DFT code, 10 runs (363 atoms): 288 to 901 s each on 16 vCPUs (Intel Xeon)."]}